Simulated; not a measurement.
{"formula": "Rb2PtH4", "space_group": "P4_2/mnm", "property": "orbital make-up of the electronic states", "method": {"name": "r²SCAN, with Löwdin's projections of the states", "program": "our DFT code", "known_error": "In our tests on 61 crystals, our DFT code and VASP agreed within 0.05 eV on a centre and 1 point on a share nine times in ten, but another choice of orbitals often changes a share by 10 to 60% of itself, and typically moves a centre by 0.1 eV, or by 0.3 for an early metal's d and 0.7 for a metal's p."}, "notes": ["Our DFT code projects the states on free atoms' orbitals, made orthogonal by Löwdin's method, and our own script averages over energy, so counts and shares are approximate.", "A shell's centre is the mean energy of the middle 80% of its filled states, over all its element's atoms, and its marks are the means around their 10% and 90% points. Its count includes its share of the bonds, so a formally empty shell has one too.", "Energies are from the valence-band top, and states are counted down to −12 eV, or −17 for Rb 4p. A shell may have gaps between its marks, so its centre is a mean and needn't be a level. Weight in a distant band can pull a mark far out, and the centre too.", "The shares of the highest filled and the lowest empty state are means over any states that are degenerate with them. Those within 0.3 eV can differ, since a flatter band nearby can outweigh that state.", "These states are calculated without spin–orbit coupling, which would split Pt 5d and Rb 4p.", "The remaining notes are on the crystal's structure and ground state.", "The gap in r²SCAN is typically 20 to 30% too narrow, by our tests.", "With spin–orbit coupling a gap in r²SCAN is usually too narrow, so it needn't be nearer the real one than the gap without."], "caution": "Some of these results are doubtful; see the notes after them.", "values": {"filled_shells": {"Rb 4p": {"electrons_per_atom": 6.0, "centre_eV": -9.81, "lower_mark_eV": -10.0, "upper_mark_eV": -9.6}, "Pt 5d": {"electrons_per_atom": 9.1, "centre_eV": -0.81, "lower_mark_eV": -4.2, "upper_mark_eV": -0.1}, "H 1s": {"electrons_per_atom": 1.3, "centre_eV": -1.9, "lower_mark_eV": -4.7, "upper_mark_eV": -0.7}}, "shares_within_0.3_eV_of_the_valence_band_top_percent": {"Pt 5d": 85, "H 1s": 2, "the rest": 13}, "shares_within_0.3_eV_of_the_conduction_band_bottom_percent": {"H 1s": 12, "Pt 5d": 4, "the rest": 84}, "shares_of_the_highest_filled_state_percent": {"Pt 5d": 76, "H 1s": 2, "the rest": 21}, "shares_of_the_lowest_empty_state_percent": {"H 1s": 16, "Pt 5d": 5, "the rest": 78}}, "structure": {"cell": {"a": 5.866, "c": 8.422}, "sites": [["Rb", "4d", 0, 0.5, 0.25], ["Pt", "2a", 0, 0, 0], ["H", "4e", 0, 0, 0.1957], ["H", "4f", 0.1988, 0.1988, 0]], "relaxed_in": "r²SCAN", "starting_structure": "a calculated one from the Materials Project"}, "ground_state": {"method": "r²SCAN", "program": "our DFT code", "energy_above_hull_meV_per_atom": 0, "magnetic_order": "none"}, "notes_on_the_results": {"notes": ["The highest energy at which Rb 4p holds most of the states is −9.56 eV, and the next band begins 4.50 eV above that.", "The rest of the states lies in shells that aren't named, such as most elements' outer s, or in no orbital, as between the atoms. At the conduction-band bottom it is so large that the named shells are a poor description. Most metals' empty p shells aren't projected on, so their neighbours' counts and shares take in part of that weight."]}, "run_times": {"this_property": ["Our DFT code, r²SCAN single point with density of states (14 atoms, 75 k-points, 700-point k-mesh for the density of states): 10 s on 16 vCPUs (AMD EPYC)."]}}